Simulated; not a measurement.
{"formula": "Ca3Pd4Sn7", "space_group": "C2/m", "property": "Mössbauer parameters", "of": {"nucleus": "119Sn"}, "method": {"name": "r²SCAN", "program": "dft", "known_error": "In our tests its isomer shifts missed 27 measured ones by 0.12 mm/s on average, and its splittings were typically a quarter off, and too large for tin(II)."}, "notes": ["The parameters are for atoms at rest. Velocities are for the γ ray of 23.87 keV. The splitting has the sign of eQVzz, for the excited level's tabulated quadrupole moment Q of −132 mb (Stone, IAEA, INDC(NDS)-0833, 2021). A site's number counts its element's sites in the structure's order.", "The isomer shift is against CaSnO₃ or SnO₂, from the density at the nucleus by a straight line that is fitted to the measured shifts of 27 sites. How well it ranks similar crystals hasn't been tested.", "Spin–orbit coupling is left out, which can move the gradients at and beside Sn. In our tests it moved some heavy elements' by next to nothing, and Bi's in Bi₂Se₃ by over half."], "values": {"sites": {"Sn1": {"isomer_shift_mm_per_s": 2.33, "quadrupole_splitting_mm_per_s": 1.05, "Vzz_1e21_V_per_m2": -12.3, "asymmetry": 0.46, "Vzz_axis": "at 41° to its shortest bond (to Pd)"}, "Sn2": {"isomer_shift_mm_per_s": 2.1, "quadrupole_splitting_mm_per_s": -1.43, "Vzz_1e21_V_per_m2": 15.8, "asymmetry": 0.76, "Vzz_axis": "at 87° to its shortest bond (to Pd)"}, "Sn3": {"isomer_shift_mm_per_s": 1.94, "quadrupole_splitting_mm_per_s": -0.19, "Vzz_1e21_V_per_m2": 2.21, "asymmetry": 0.61, "Vzz_axis": "towards a neighbouring Pd"}, "Sn4": {"isomer_shift_mm_per_s": 2.04, "quadrupole_splitting_mm_per_s": 0.6, "Vzz_1e21_V_per_m2": -6.96, "asymmetry": 0.46, "Vzz_axis": "towards a neighbouring Pd"}}, "mean_isomer_shift_mm_per_s": 2.07}, "structure": {"cell": {"a": 16.943, "b": 4.502, "c": 10.153, "beta": 124.17}, "sites": [["Ca", "2a", 0, 0, 0], ["Ca", "4i", 0.3161, 0, 0.3125], ["Pd", "4i", 0.1247, 0, 0.8493], ["Pd", "4i", 0.3428, 0, 0.7209], ["Sn", "2c", 0, 0, 0.5], ["Sn", "4i", 0.1664, 0, 0.431], ["Sn", "4i", 0.3145, 0, 0.9542], ["Sn", "4i", 0.4963, 0, 0.2683]], "relaxed_in": "r²SCAN", "starting_structure": "a calculated one from the Alexandria database"}, "ground_state": {"method": "r²SCAN", "program": "dft", "energy_above_hull_meV_per_atom": 48, "magnetic_order": "none"}, "notes_on_the_results": {"notes": ["By Löwdin's projections, Sn1's valence shell holds 1.52 s and 2.65 p electrons, of which the p orbital along the axis of Vzz holds 1.02 electrons, and the two across it 0.81 each on average; Sn2's valence shell holds 1.47 s and 2.74 p electrons, of which the p orbital along the axis of Vzz holds 0.77 electrons, and the two across it 0.98 each on average; Sn4's valence shell holds 1.43 s and 2.75 p electrons, of which the p orbital along the axis of Vzz holds 0.98 electrons, and the two across it 0.89 each on average. These counts move charge from anions to cations, so they compare only between sites with like neighbours, and to about 0.03 electron. In our tests such counts followed large changes of a gradient, but not always those of about 10%. In a few test crystals an s electron was worth about +3.6 mm/s of shift, and a p electron −0.4."]}, "run_times": {"this_property": ["r²SCAN single point with electric field gradients, 2 runs (14 atoms): 21 s (288 k-points) and 44 s (675 k-points) on 16 vCPUs (Intel Xeon).", "r²SCAN single point (14 atoms, 288 k-points): 48 s on 16 vCPUs (Intel Xeon).", "Together these used 30 vCPU-minutes."]}}